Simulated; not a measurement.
{"formula": "MgIn2Sn2", "space_group": "P4/mbm", "property": "relaxed structure and formation energy", "method": {"name": "r²SCAN", "program": "dft", "known_error": "On alloys and other crystals with few anions or none in our tests, it missed measured formation enthalpies by 0.05 eV per atom and volumes by 1.5% on average. Its competing phases and elements may have used any of our builds. Put on one zero, their energies agreed within 0.13 meV per atom in nine of ten, but about one magnetic run in fifty ended in another state."}, "notes": ["A learned potential took the relaxation's first steps, and DFT finished it. No distortion of lower symmetry was looked for, except any that an order of spins or orbitals brings, so the crystal may be unstable against one.", "The values with spin–orbit coupling rest on a further run, with no atom moved. All the others leave it out.", "The hull is built from a list of measured and predicted phases of these elements, in the same method. Most of those were relaxed by a learned potential and then loosely by DFT, which in a few left the potential's cell as it was.", "The states at the Fermi level are averaged over about 0.1 eV.", "The formation energy is relative to hcp Mg, tetragonal In and grey Sn.", "r²SCAN puts grey tin, the reference for Sn, about 0.1 eV per atom too far below white tin, the metal (against the real difference in Mehl et al., arXiv:2010.07168). So a metal's formation energy can be about 0.1 eV too high for each Sn atom, as our fit to measured intermetallics also finds, with a wide scatter. That changes its energy above the hull only where elemental Sn is a competing phase."], "values": {"formation_energy_eV_per_atom": 0.074, "energy_above_hull_meV_per_atom": 152, "cohesive_energy_eV_per_atom": 2.53, "band_gap_eV": 0.0, "states_at_fermi_level_per_eV_per_atom": 0.43, "unenhanced_sommerfeld_coefficient_mJ_per_K2_per_mol_of_atoms": 1.01, "density_g_per_cm3": 6.03, "volume_Å3_per_atom": 27.06, "magnetic_order": "none", "formation_energy_with_spin_orbit_eV_per_atom": 0.075, "band_gap_with_spin_orbit_eV": 0.0, "states_at_fermi_level_with_spin_orbit_per_eV_per_atom": 0.43, "dimensions_of_bonding": 3, "is_polar": false, "nearest_neighbours_Å": {"Sn–Sn": 2.98, "Mg–Sn": 3.0, "In–Sn": 3.09}, "neighbours": {"Mg": "4 Sn at 3.00 Å and 8 In at 3.65 Å [distorted cuboctahedron]", "In": "6 Sn (2 at 3.09 and 4 at 3.29 Å), 4 Mg at 3.65 Å and 1 In at 3.73 Å", "Sn": "1 Sn at 2.98 Å, 2 Mg at 3.00 Å and 6 In (2 at 3.09 and 4 at 3.29 Å)"}, "lowest_mixture_of_other_formulas": [{"formula": "In", "share_of_atoms": 0.4}, {"formula": "Mg2Sn", "space_group": "Fm-3m", "share_of_atoms": 0.3, "formation_energy_eV_per_atom": -0.26, "structure_is_from": "the Materials Project"}, {"formula": "Sn", "share_of_atoms": 0.3}], "energy_above_that_mixture_meV_per_atom": 152}, "structure": {"cell": {"a": 7.73, "c": 4.529}, "sites": [["Mg", "2a", 0, 0, 0], ["In", "4h", 0.1707, 0.6707, 0.5], ["Sn", "4g", 0.3636, 0.8636, 0]], "relaxed_in": "r²SCAN", "before_relaxation": {"source": "a calculated one from the Alexandria database", "space_group": "P4/mbm", "cell": {"a": 7.892, "c": 4.452}, "sites": [["Mg", "2a", 0, 0, 0], ["In", "4h", 0.1636, 0.6636, 0.5], ["Sn", "4g", 0.3608, 0.8608, 0]]}}, "notes_on_the_results": {"notes": ["Another structure of this formula, one from Alexandria in space group C2/m, lies 54 meV per atom below the crystal. That structure has a formation energy of 0.020 eV per atom and 25.8 Å³ per atom, and is listed with 5 atoms in its primitive cell. On its own mesh of k-points, that structure's gap is zero in r²SCAN.", "No moments survive from a start with parallel spins."]}, "run_times": {"relaxation_and_ground_state": ["The learned potential PET-MAD, first guess at the structure, which DFT may not use (10 atoms): 16 s on 4 vCPUs (AMD EPYC).", "r²SCAN single point, 4 runs (10 atoms): from 10 s (128 k-points, light settings) to 31 s (350 k-points) on 4 vCPUs (Intel Xeon), summing to 75 s.", "r²SCAN relaxation (10 atoms, 144 k-points, 4 steps): 8 s on 16 vCPUs (Intel Xeon).", "r²SCAN single point with band energies (10 atoms, 160 k-points, bands at 90 k-points): 12 s on 16 vCPUs (Intel Xeon).", "r²SCAN single point with density of states (10 atoms, 64 k-points, 512-point k-mesh for the density of states): 22 s on 4 vCPUs (Intel Xeon).", "r²SCAN+SOC single point with density of states (10 atoms, 64 k-points, 512-point k-mesh for the density of states): 18 s on 16 vCPUs (Intel Xeon).", "Together these used 18 vCPU-minutes."]}}